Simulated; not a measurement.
{"formula": "Ba2LaInSe5", "space_group": "Cmc2_1", "property": "band gap under pressure", "method": {"name": "r²SCAN+rVV10, from cells of slightly less and more volume with the shape and atoms relaxed, at 0 K", "program": "dft", "known_error": "In our tests of r²SCAN on nine mostly stiff crystals without moments, the gap's dE/d ln V was on average 1.0 eV from the measured one and its dE/dP 7 meV per GPa, though a soft crystal's error per GPa can be many times that."}, "notes": ["The remaining notes are on the crystal's structure and ground state.", "The gap in r²SCAN+rVV10 is typically 20 to 30% too narrow, by our tests."], "caution": "Some of these results are doubtful; see the notes after them.", "structure": {"cell": {"a": 4.371, "b": 19.093, "c": 13.319}, "sites": [["Ba", "4a", 0, 0.1147, 0], ["Ba", "4a", 0, 0.1285, 0.3655], ["La", "4a", 0, 0.2103, 0.6643], ["In", "4a", 0, 0.4501, 0.2454], ["Se", "4a", 0, 0.0451, 0.6343], ["Se", "4a", 0, 0.291, 0.015], ["Se", "4a", 0, 0.3175, 0.3191], ["Se", "4a", 0, 0.3615, 0.6805], ["Se", "4a", 0, 0.4945, 0.9179]], "relaxed_in": "r²SCAN+rVV10", "starting_structure": "a calculated one from the Alexandria database"}, "values": {"gap_slope_with_pressure_meV_per_GPa": -15.1, "gap_slope_with_log_volume_eV": 0.56, "least_direct_gap_slope_with_log_volume_eV": 0.56, "hydrostatic_bulk_modulus_GPa": 37.0}, "ground_state": {"method": "r²SCAN+rVV10", "program": "dft", "energy_above_hull_meV_per_atom": 3, "band_gap_eV": 1.46, "magnetic_order": "none"}, "notes_on_the_results": {"notes": ["With 2% less and more volume (steps of 0.02 in ln V), and the shape and atoms relaxed, the pressure changes by +0.78 and −0.71 GPa, which is a bulk modulus of 37.0 GPa. Each 1% of volume changes a by 0.16%, b by 0.49% and c by 0.35%.", "The r²SCAN+rVV10 gap changes by −9 meV when squeezed and by +13 meV when stretched, so dE/d ln V is 0.56 eV and dE/dP is −15.1 meV per GPa.", "The gap stays direct, so the least direct gap has nearly the same slope.", "A slope of under 1 eV in the volume is within the method's error, so even its sign is unsure."]}, "run_times": {"this_property": ["r²SCAN+rVV10 relaxation in a fixed cell, 8 runs (18 atoms, 80 k-points): from 22 s (3 steps) to 73 s (6 steps) on 16 vCPUs (AMD EPYC), summing to 5.8 min.", "r²SCAN+rVV10 single point with band energies, 3 runs (18 atoms, 20 k-points, bands at 21 k-points): 13 to 15 s each on 16 vCPUs (AMD EPYC), summing to 43 s.", "Together these used 1.7 vCPU-hours."]}}